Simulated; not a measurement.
{"material": "amorphous SiO₂/largely crystalline HfO₂ with an oxide layer of 75% W and 25% Nb", "family": "dipole layers between amorphous silica and largely crystalline hafnia", "design": {"dopant": "W", "codopant": "Nb", "share": 25}, "added_cations_1e14_per_cm2": {"Nb": 1.81, "W": 5.44}, "method": "Learned potentials made this structure. NEP89 quenched the two films, and PET-MAD relaxed them, and then, with every mass set to 25 u, melted the middle of the stack at 5000 K, held it at 3200 K for 4.5 ps, cooled it to 1400 K in 9 ps and then to 100 K, and relaxed it. r²SCAN at 500 eV (PAW, Γ point, dipole correction) then relaxed it for up to 12 steps, towards 0.12 eV/Å. Atoms tagged 0 stayed where the potentials put them, and those tagged 2 moved as one body. The undoped stacks' and crystalline oxides' values were calculated beforehand in the DFT code, with the same PAW files. A threshold shift is the vacuum step of a blank, which is the same stack with a layer of HfO₂, less this stack's.", "check_against_measurements": "This method missed its check: for six elements, differences between mean shifts were 0.32 V off, where 0.25 was allowed and predicting no change gives 0.44. That supports a large change's direction, and not its size. The other quantities are unchecked. No measured shift was compared for Nb. No measured shift was compared for W.", "limits": "There is no silicon channel, gate metal or fixed charge, and the layer was put at the interface by hand. The potentials have no explicit long-range electrostatics. PET-MAD's energies favour large dipoles more than r²SCAN's do, so it probably exaggerates differences between layers. The slab's free faces can set its gap. The melt's height is fixed by an assumed volume for each oxide, which the added thickness mostly repeats.", "note": "This is one small glass. Its step scatters from glass to glass by 0.6 to 1.2 V, depending on the layer, so only the mean of many is a prediction. A state's shares are as the DFT code divides it among the atoms, and another division would give other shares.", "zero_of_the_shifts": "The blank only adds HfO₂ to HfO₂, which should shift nothing, yet its vacuum step lies 0.26 ± 0.05 V from that of the stack with no layer, for an unknown cause. So the zero of these shifts is unsure by about that much, and those from the blank were mostly more negative than the measured ones. This layer's mean shift is negative from the blank and positive from the stack with no layer, so the calculation doesn't show which way it moves a threshold.", "threshold_shift_of_all_cells_V": {"mean": -0.154, "standard_error": 0.077, "cells": 127, "mean_from_the_stack_with_no_layer": 0.11}, "r2SCAN": {"vacuum_step_hafnia_less_silica_eV": 1.445, "slab_gap_eV": 2.196, "highest_filled_state_shares": {"Si": 0.0, "O": 0.95, "Hf": 0.05, "Nb": 0.0, "W": 0.0}, "lowest_empty_state_shares": {"Si": 0.01, "O": 0.37, "Hf": 0.02, "Nb": 0.1, "W": 0.49}, "threshold_shift_V": -1.841, "largest_force_left_eV_per_angstrom": 0.1, "dopants": {"Nb": {"effective_coordination_number": 3.95, "oxygen_bond_angstrom": 1.88, "share_of_its_oxygens_on_Si": 0.44, "share_of_its_oxygens_on_Hf": 0.22}, "W": {"effective_coordination_number": 4.96, "oxygen_bond_angstrom": 1.869, "share_of_its_oxygens_on_Si": 0.15, "share_of_its_oxygens_on_Hf": 0.63}}, "Si_O_Si_bridges": 42, "oxygens_on_one_Si": 11, "O_O_bonds": 0}, "structure_from_the_learned_potentials": {"cell_angstrom": [10.5, 10.5, 31.0], "elements": "Si O O Si Si Si Si O O Si Si O Si O O O O O O Si O O Si O O O O Si O Si O Si O O O O O O Si O O O Si O Si O Si Si O Si O Si Si O O Si O O O O O O O Si O Si O O O O O O O O O O Hf O O O O O O Hf Hf O Hf Hf Hf Hf O Hf O O Hf Hf Hf O O O O O O Hf Hf O O O O O O O Hf O O Hf O O O O O Hf O Hf O O O O O O O Hf O Hf O Hf Hf O O O Hf O Hf Hf O Nb W W O O O O O W O O O O O O O O O O O O O Nb W O O W W O O", "tags": "1110011111001010100011011001101010001010101110000111001010011011011101011112112112111111121112112111212211211121221112212111221212211211211122111111111111111111111111111111111", "positions_angstrom": [[8.164, 1.028, 12.509], [2.348, 5.818, 9.904], [2.014, 0.992, 13.701], [3.596, 3.694, 6.396], [5.059, 10.08, 8.215], [7.736, 4.553, 11.949], [0.11, 4.98, 12.735], [6.323, 10.48, 15.946], [5.199, 1.488, 13.824], [0.085, 10.258, 11.047], [6.963, 6.134, 7.983], [6.933, 4.547, 8.273], [4.329, 8.961, 11.042], [4.485, 0.013, 5.005], [8.192, 3.828, 10.54], [4.47, 0.942, 7.519], [1.588, 0.371, 11.145], [0.477, 1.61, 7.662], [4.698, 9.013, 7.068], [1.615, 8.083, 6.854], [3.824, 5.034, 12.084], [10.314, 5.91, 9.098], [4.222, 6.594, 6.348], [0.447, 4.549, 11.223], [7.541, 1.416, 11.039], [10.227, 4.294, 7.005], [6.672, 10.283, 8.382], [10.44, 8.05, 13.039], [6.472, 3.76, 12.531], [5.058, 1.201, 6.002], [6.896, 3.125, 15.758], [3.952, 9.093, 5.604], [10.056, 10.462, 9.523], [4.401, 7.62, 5.068], [2.312, 8.982, 5.645], [0.42, 6.954, 6.782], [0.504, 6.533, 12.965], [8.428, 6.353, 7.28], [5.385, 4.143, 8.861], [5.656, 6.439, 7.091], [5.795, 8.234, 11.221], [4.059, 3.789, 7.943], [2.716, 0.83, 12.226], [5.045, 5.692, 9.929], [7.46, 2.533, 9.88], [4.502, 2.638, 5.551], [7.608, 0.792, 7.483], [0.862, 3.185, 7.48], [8.03, 2.126, 8.354], [6.328, 6.87, 10.578], [9.433, 6.631, 18.158], [0.959, 5.02, 9.812], [9.959, 5.845, 7.521], [2.048, 3.235, 6.379], [3.881, 10.103, 12.09], [10.395, 0.1, 7.916], [7.016, 7.196, 9.186], [1.39, 3.783, 8.906], [3.802, 5.15, 5.747], [4.333, 9.649, 9.578], [9.729, 3.963, 18.226], [8.996, 0.065, 7.054], [3.432, 2.229, 11.907], [3.557, 6.023, 10.895], [0.916, 9.347, 7.655], [8.298, 2.393, 15.329], [5.82, 2.881, 9.749], [3.438, 7.614, 11.187], [6.688, 1.162, 6.167], [7.162, 10.453, 13.134], [2.917, 7.122, 7.263], [7.233, 6.061, 11.568], [6.78, 8.387, 21.88], [1.58, 3.455, 21.469], [6.179, 8.483, 14.11], [6.881, 0.181, 25.995], [6.539, 6.839, 18.193], [1.936, 3.222, 16.159], [8.811, 5.958, 24.355], [10.188, 5.378, 20.808], [3.672, 1.427, 19.386], [10.075, 3.917, 23.614], [3.903, 9.703, 14.68], [10.23, 0.268, 19.946], [0.44, 3.538, 19.787], [4.963, 8.446, 17.548], [2.445, 2.003, 17.634], [5.339, 7.032, 21.368], [0.334, 2.32, 22.744], [5.409, 5.758, 24.864], [3.798, 7.813, 22.445], [5.766, 2.098, 23.06], [4.741, 9.057, 20.248], [3.722, 9.349, 24.823], [8.168, 9.905, 17.254], [0.032, 5.91, 22.953], [7.748, 7.536, 23.649], [4.548, 2.754, 21.527], [8.467, 0.376, 18.989], [7.309, 6.288, 20.058], [6.793, 4.759, 25.838], [0.698, 5.833, 16.666], [0.513, 7.458, 24.119], [5.641, 9.8, 24.804], [2.642, 9.08, 21.094], [9.227, 7.419, 22.19], [7.555, 2.624, 23.905], [2.5, 9.325, 19.057], [5.789, 0.36, 18.865], [6.212, 6.123, 23.008], [2.133, 2.421, 23.74], [1.218, 0.756, 16.12], [2.885, 0.492, 23.567], [6.207, 7.828, 24.975], [7.312, 7.909, 16.426], [9.143, 7.002, 20.184], [3.783, 5.388, 21.142], [6.527, 0.213, 23.187], [4.767, 4.044, 23.841], [0.892, 8.953, 14.007], [3.655, 6.489, 25.367], [3.142, 4.13, 22.595], [2.25, 3.774, 18.796], [0.746, 7.812, 17.88], [8.69, 9.215, 24.266], [10.034, 0.749, 23.71], [6.758, 2.607, 18.492], [9.046, 2.345, 25.944], [8.875, 7.986, 13.532], [1.982, 5.584, 23.332], [4.602, 1.235, 24.391], [0.872, 2.458, 14.852], [8.922, 9.994, 21.395], [8.323, 0.873, 24.825], [1.981, 6.643, 18.954], [10.369, 9.21, 22.918], [8.448, 4.0, 25.04], [1.078, 0.053, 21.542], [3.682, 0.104, 21.922], [4.949, 6.749, 19.414], [2.605, 7.616, 24.122], [1.6, 9.548, 23.871], [7.104, 9.955, 20.558], [3.468, 5.401, 19.1], [2.054, 8.428, 16.442], [4.616, 3.391, 12.986], [4.277, 9.75, 18.47], [5.272, 2.158, 19.812], [9.003, 4.785, 12.896], [6.544, 1.478, 21.022], [9.664, 0.538, 12.138], [0.834, 1.611, 18.824], [9.862, 9.094, 16.94], [5.645, 10.32, 14.352], [7.441, 5.135, 17.403], [4.468, 2.755, 17.089], [9.566, 3.433, 15.629], [1.22, 7.904, 21.803], [3.498, 0.241, 17.103], [8.906, 6.136, 15.426], [10.376, 8.665, 19.542], [0.946, 3.963, 13.617], [8.64, 1.038, 16.092], [5.069, 3.911, 19.342], [9.895, 2.18, 20.917], [6.582, 5.916, 14.303], [4.159, 3.869, 14.544], [2.072, 9.8, 15.272], [9.582, 5.187, 16.871], [7.429, 8.608, 18.968], [8.428, 2.143, 13.692], [5.952, 3.736, 17.278], [7.515, 7.287, 14.684], [0.039, 8.703, 11.534], [4.97, 5.364, 17.357]]}, "structure_after_r2SCAN": {"cell_angstrom": [10.5, 10.5, 31.0], "elements": "Si O O Si Si Si Si O O Si Si O Si O O O O O O Si O O Si O O O O Si O Si O Si O O O O O O Si O O O Si O Si O Si Si O Si O Si Si O O Si O O O O O O O Si O Si O O O O O O O O O O Hf O O O O O O Hf Hf O Hf Hf Hf Hf O Hf O O Hf Hf Hf O O O O O O Hf Hf O O O O O O O Hf O O Hf O O O O O Hf O Hf O O O O O O O Hf O Hf O Hf Hf O O O Hf O Hf Hf O Nb W W O O O O O W O O O O O O O O O O O O O Nb W O O W W O O", "tags": "1110011111001010100011011001101010001010101110000111001010011011011101011112112112111111121112112111212211211121221112212111221212211211211122111111111111111111111111111111111", "positions_angstrom": [[8.158, 0.877, 12.475], [2.319, 5.785, 9.967], [2.058, 0.827, 13.685], [3.596, 3.694, 6.396], [5.059, 10.08, 8.215], [7.722, 4.46, 11.978], [0.116, 4.819, 12.755], [6.329, 10.308, 15.93], [5.213, 1.314, 13.804], [0.089, 10.114, 11.033], [6.963, 6.134, 7.983], [6.933, 4.547, 8.273], [4.35, 8.869, 11.028], [4.485, 0.013, 5.005], [8.181, 3.79, 10.54], [4.47, 0.942, 7.519], [1.594, 0.215, 11.126], [0.477, 1.61, 7.662], [4.698, 9.013, 7.068], [1.615, 8.083, 6.854], [3.87, 4.85, 12.043], [10.316, 5.891, 9.101], [4.222, 6.594, 6.348], [0.415, 4.425, 11.217], [7.556, 1.352, 11.016], [10.227, 4.294, 7.005], [6.672, 10.283, 8.382], [10.493, 7.888, 13.027], [6.478, 3.634, 12.538], [5.058, 1.201, 6.002], [6.973, 2.835, 15.758], [3.952, 9.093, 5.604], [10.062, 10.397, 9.512], [4.401, 7.62, 5.068], [2.312, 8.982, 5.645], [0.42, 6.954, 6.782], [0.559, 6.368, 12.942], [8.428, 6.353, 7.28], [5.39, 4.133, 8.875], [5.656, 6.439, 7.091], [5.828, 8.185, 11.215], [4.059, 3.789, 7.943], [2.719, 0.689, 12.205], [5.051, 5.623, 9.91], [7.458, 2.494, 9.891], [4.502, 2.638, 5.551], [7.608, 0.792, 7.483], [0.862, 3.185, 7.48], [8.03, 2.126, 8.354], [6.341, 6.805, 10.602], [9.545, 6.299, 18.183], [0.936, 4.985, 9.844], [9.959, 5.845, 7.521], [2.048, 3.235, 6.379], [3.888, 9.982, 12.079], [10.395, 0.1, 7.916], [7.028, 7.152, 9.214], [1.39, 3.783, 8.906], [3.802, 5.15, 5.747], [4.35, 9.579, 9.564], [9.956, 3.648, 18.241], [8.996, 0.065, 7.054], [3.428, 2.082, 11.849], [3.562, 5.904, 10.935], [0.916, 9.347, 7.655], [8.356, 2.1, 15.33], [5.822, 2.842, 9.723], [3.499, 7.502, 11.204], [6.688, 1.162, 6.167], [7.146, 10.284, 13.038], [2.917, 7.122, 7.263], [7.207, 5.971, 11.599], [6.932, 7.97, 21.907], [1.78, 2.996, 21.496], [6.31, 8.314, 14.153], [7.084, -0.275, 26.026], [6.746, 6.5, 18.273], [2.013, 2.966, 16.208], [9.014, 5.501, 24.386], [10.402, 4.933, 20.834], [3.868, 1.102, 19.347], [10.278, 3.461, 23.645], [3.953, 9.486, 14.624], [10.457, -0.153, 19.965], [0.617, 3.117, 19.84], [5.035, 8.051, 17.595], [2.567, 1.666, 17.62], [5.511, 6.59, 21.428], [0.533, 1.863, 22.78], [5.611, 5.301, 24.896], [3.973, 7.374, 22.48], [5.965, 1.659, 23.093], [4.741, 8.572, 20.225], [3.924, 8.892, 24.854], [8.306, 9.616, 17.314], [0.237, 5.458, 23.003], [7.95, 7.079, 23.68], [4.771, 2.362, 21.526], [8.676, 0.009, 19.048], [7.548, 5.918, 20.093], [6.996, 4.302, 25.87], [0.745, 5.54, 16.639], [0.716, 7.002, 24.15], [5.844, 9.344, 24.836], [2.778, 8.644, 21.117], [9.414, 6.97, 22.24], [7.758, 2.168, 23.936], [2.558, 9.033, 19.09], [5.938, -0.096, 18.95], [6.406, 5.674, 23.028], [2.336, 1.964, 23.771], [1.305, 0.513, 16.116], [3.088, 0.036, 23.598], [6.409, 7.372, 25.006], [7.411, 7.684, 16.475], [9.395, 6.58, 20.244], [3.934, 4.968, 21.165], [6.729, -0.243, 23.219], [4.97, 3.588, 23.873], [0.962, 8.783, 13.978], [3.857, 6.033, 25.398], [3.336, 3.677, 22.623], [2.417, 3.407, 18.838], [0.884, 7.444, 17.868], [8.892, 8.758, 24.297], [10.236, 0.293, 23.741], [6.852, 2.13, 18.432], [9.248, 1.888, 25.975], [8.951, 7.805, 13.558], [2.184, 5.127, 23.363], [4.804, 0.779, 24.422], [0.963, 2.244, 14.874], [9.148, 9.543, 21.427], [8.526, 0.417, 24.856], [2.19, 6.318, 18.904], [10.564, 8.764, 22.978], [8.65, 3.544, 25.071], [1.264, -0.37, 21.583], [3.875, -0.327, 21.94], [5.178, 6.311, 19.468], [2.807, 7.16, 24.154], [1.802, 9.091, 23.902], [7.338, 9.549, 20.654], [3.641, 5.03, 19.132], [2.125, 8.12, 16.391], [4.633, 3.157, 12.992], [4.377, 9.37, 18.512], [5.48, 1.75, 19.828], [9.0, 4.67, 12.912], [6.744, 1.058, 21.05], [9.652, 0.386, 12.098], [1.006, 1.229, 18.836], [10.001, 8.826, 17.014], [5.693, 10.113, 14.337], [7.608, 4.772, 17.444], [4.566, 2.42, 16.98], [9.618, 3.141, 15.659], [1.371, 7.436, 21.807], [3.574, -0.139, 17.115], [8.967, 5.892, 15.458], [10.549, 8.243, 19.568], [0.914, 3.77, 13.633], [8.705, 0.727, 16.059], [5.266, 3.527, 19.3], [10.086, 1.74, 20.953], [6.624, 5.738, 14.351], [4.052, 3.676, 14.492], [2.158, 9.541, 15.297], [9.648, 4.843, 16.9], [7.567, 8.266, 19.012], [8.442, 1.942, 13.686], [6.012, 3.383, 17.3], [7.623, 7.06, 14.74], [0.045, 8.554, 11.516], [5.094, 5.008, 17.364]]}, "run_times": ["melt and quench of 2 cells with the learned potential PET-MAD, 64 runs (175 atoms): 2,221 to 6,387 s each on 4 vCPUs (AMD EPYC, Intel Xeon).", "r²SCAN relaxation, 128 runs (175 atoms): 112 to 1,471 s each on 16 vCPUs (AMD EPYC, Intel Xeon).", "HSE06 single point, 4 runs (175 atoms): 628 to 1,194 s each on 16 vCPUs (AMD EPYC, Intel Xeon)."]}